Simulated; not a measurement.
{"formula": "K3Ni2Cl7", "space_group": "I4/mmm", "property": "relaxed structure and formation energy", "method": {"name": "r²SCAN+U (U = 2.4 eV on Ni)", "program": "dft", "known_error": "On oxides and halides with a U in our tests, it missed measured formation enthalpies by 0.03 eV per atom and volumes by 1% on average. Its competing phases and elements may have used any of our builds. Put on one zero, their energies agreed within 0.13 meV per atom in nine of ten, but about one magnetic run in fifty ended in another state."}, "notes": ["A learned potential took the relaxation's first steps, and DFT finished it. No distortion of lower symmetry was looked for, except any that an order of spins or orbitals brings, so the crystal may be unstable against one.", "The hull is built from a list of measured and predicted phases of these elements, in the same method. Most of those were relaxed by a learned potential and then loosely by DFT, which in a few left the potential's cell as it was.", "The energies of the metals with a U, and of O₂, F₂ and Cl₂, each have a shift that is fitted to measured formation enthalpies.", "A label such as K1 counts that element's sites, in the structure's order.", "The formation energy is relative to bcc K, Ni's fitted energy and Cl₂'s fitted energy.", "Our list of phases has no other structure of this formula, so none was compared.", "Its gap is called direct or indirect in the zone of the magnetic cell, which is twice as large as the crystal's primitive cell and folds its bands.", "In our tests on five chlorides and bromides, the gap in r²SCAN with a U was up to 1.5 eV too narrow.", "r²SCAN+U can choose the wrong magnetic order, or give one to a crystal that really has none."], "structure": {"cell": {"a": 4.831, "c": 24.98}, "sites": [["K", "2a", 0, 0, 0], ["K", "4e", 0, 0, 0.1812], ["Ni", "4e", 0, 0, 0.4017], ["Cl", "2b", 0, 0, 0.5], ["Cl", "4e", 0, 0, 0.3065], ["Cl", "8g", 0, 0.5, 0.0952]], "relaxed_in": "r²SCAN+U (U = 2.4 eV on Ni)", "before_relaxation": {"source": "a calculated one from the Alexandria database", "space_group": "I4/mmm", "cell": {"a": 4.807, "c": 24.875}, "sites": [["K", "2a", 0, 0, 0], ["K", "4e", 0, 0, 0.1807], ["Ni", "4e", 0, 0, 0.4035], ["Cl", "2b", 0, 0, 0.5], ["Cl", "4e", 0, 0, 0.3091], ["Cl", "8g", 0, 0.5, 0.0942]]}}, "values": {"formation_energy_eV_per_atom": -1.624, "energy_above_hull_meV_per_atom": 21, "band_gap_eV": 2.83, "gap_is_direct": false, "least_direct_gap_eV": 2.87, "density_g_per_cm3": 2.75, "volume_Å3_per_atom": 24.3, "magnetic_order": "antiferromagnetic", "kind_of_order_is_decided_in_this_method": true, "net_moment_μB_per_formula_unit": 0.0, "dimensions_of_bonding": 3, "is_polar": false, "nearest_neighbours_Å": {"Ni–Cl": 2.38, "K–Cl": 3.13}, "neighbours": {"K1": "12 Cl (8 at 3.39 and 4 at 3.42 Å) [KCl₁₂ cuboctahedron]", "K2": "9 Cl (1 at 3.13, 4 at 3.23 and 4 at 3.43 Å)", "Ni": "6 Cl (1 at 2.38, 4 at 2.42 and 1 at 2.46 Å) [NiCl₆ octahedron]", "Cl1": "2 Ni at 2.46 Å (180° apart) and 4 K at 3.42 Å", "Cl2": "1 Ni at 2.38 Å and 5 K (1 at 3.13 and 4 at 3.43 Å)", "Cl3": "2 Ni at 2.42 Å (176° apart) and 4 K (2 at 3.23 and 2 at 3.39 Å)"}, "shortest_distances_of_other_pairs_Å": {"K–Ni": 4.0}, "lowest_mixture_of_other_formulas": [{"formula": "KNiCl3", "space_group": "P6_3cm", "share_of_atoms": 0.833, "formation_energy_eV_per_atom": -1.529, "structure_is_from": "the Materials Project"}, {"formula": "KCl", "space_group": "Fm-3m", "share_of_atoms": 0.167, "formation_energy_eV_per_atom": -2.226, "structure_is_from": "the Materials Project"}], "energy_above_that_mixture_meV_per_atom": 21}, "notes_on_the_results": {"notes": ["Through its 6 Cl, Ni shares corners with 5 Ni (Ni–Cl–Ni 176 to 180°). That count leaves out K.", "The relaxed crystal is itself among the listed phases, one built by analogy.", "Occupations of the d shells' natural orbitals, out of 1 for each spin, with U = 2.4 eV on Ni: Ni, majority 1.00 × 3, 0.99 × 2 and minority 1.00 × 3, 0.18, 0.17."]}, "run_times": {"relaxation_and_ground_state": ["The learned potential PET-OMat, first guess at the structure, which DFT may not use (12 atoms): 8 s on 4 vCPUs (AMD EPYC).", "r²SCAN+U single point, 11 runs: from 7 s (12 atoms, 25 k-points, light settings) to 25 s (12 atoms, 128 k-points, spin-polarised) on 4 vCPUs (Intel Xeon), summing to 3.1 min.", "r²SCAN+U single point, 3 runs (24 atoms, spin-polarised): from 16 s (32 k-points, light settings) to 37 s (72 k-points) on 16 vCPUs (Intel Xeon), summing to 72 s.", "r²SCAN+U relaxation, 2 runs (spin-polarised, 5 steps): 15 s (12 atoms, 49 k-points) and 20 s (24 atoms, 24 k-points) on 16 vCPUs (Intel Xeon).", "r²SCAN+U single point with band energies, 2 runs (24 atoms, 72 k-points, spin-polarised): 27 s (bands at 40 k-points) and 41 s (bands at 11 k-points) on 16 vCPUs.", "Together these used 60 vCPU-minutes."]}}